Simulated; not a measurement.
{"formula": "AgH2As3O9", "space_group": "P-1", "property": "Bader charges", "method": {"name": "r²SCAN, with Bader's analysis of the density", "program": "our DFT code", "known_error": "In our tests on over 100 crystals, our DFT code's and VASP's mean charges of an element differed by 0.01 e in the median, and by about 0.3 e at most, in perchlorates, where our DFT code's match a calculation with all the electrons."}, "notes": ["Sites are numbered by element in the order of the structure's list, and are given only where an element's atoms differ by 0.05 e or more.", "A Bader charge is not an oxidation state: in a salt it's usually smaller, and in an alloy it also counts how the atoms share the space.", "Our own script averages the atoms' charges, and gives any maximum of the density on a bond between two like atoms of a non-metal or metalloid to those atoms.", "The remaining notes are on the crystal's structure and ground state.", "r²SCAN puts Cu's and Ag's filled d levels too high, so such a compound's gap is typically 0.8 to 1.5 eV too narrow, and can close."], "values": {"mean_charges_e": {"Ag": 0.79, "H": 0.66, "As": 2.86, "O": -1.19}, "charges_of_unlike_sites_e": {"As1": 2.83, "As2": 2.83, "As3": 2.91, "O1": -1.14, "O2": -1.21, "O3": -1.2, "O4": -1.19, "O5": -1.21, "O6": -1.19, "O7": -1.17, "O8": -1.19, "O9": -1.18}, "mean_basin_volumes_Å3": {"Ag": 20.0, "H": 1.5, "As": 7.1, "O": 14.9}}, "structure": {"cell": {"a": 7.197, "b": 7.673, "c": 7.914, "alpha": 110.82, "beta": 106.55, "gamma": 105.59}, "sites": [["Ag", "2i", 0.2012, 0.175, 0.4598], ["H", "2i", 0.1463, 0.8179, 0.8944], ["H", "2i", 0.3669, 0.6303, 0.5719], ["As", "2i", 0.1278, 0.6501, 0.3319], ["As", "2i", 0.3166, 0.1685, 0.0484], ["As", "2i", 0.3441, 0.564, 0.0234], ["O", "2i", 0.099, 0.8541, 0.4566], ["O", "2i", 0.1054, 0.5561, 0.8534], ["O", "2i", 0.1159, 0.9308, 0.8815], ["O", "2i", 0.1853, 0.316, 0.0016], ["O", "2i", 0.2174, 0.5319, 0.4637], ["O", "2i", 0.3073, 0.715, 0.2356], ["O", "2i", 0.405, 0.2095, 0.281], ["O", "2i", 0.4122, 0.4332, 0.8207], ["O", "2i", 0.4888, 0.8131, 0.0394]], "relaxed_in": "r²SCAN", "starting_structure": "a measured one from the Crystallography Open Database"}, "ground_state": {"method": "r²SCAN", "program": "our DFT code", "energy_above_hull_meV_per_atom": 0, "magnetic_order": "none"}, "run_times": {"this_property": ["Our DFT code, r²SCAN single point with Bader charges (30 atoms, 120 k-points): 32 s on 16 vCPUs (AMD EPYC)."]}}